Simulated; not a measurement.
{"formula": "SrPtAuSb2", "space_group": "P2_1/m", "property": "orbital make-up of the electronic states", "method": {"name": "r²SCAN, with Löwdin's projections of the states", "program": "our DFT code", "known_error": "In our tests on 61 crystals, our DFT code and VASP agreed within 0.05 eV on a centre and 1 point on a share nine times in ten, but another choice of orbitals often changes a share by 10 to 60% of itself, and typically moves a centre by 0.1 eV, or by 0.3 for an early metal's d and 0.7 for a metal's p."}, "notes": ["Our DFT code projects the states on free atoms' orbitals, made orthogonal by Löwdin's method, and our own script averages over energy, so counts and shares are approximate.", "A shell's centre is the mean energy of the middle 80% of its filled states, over all its element's atoms, and its marks are the means around their 10% and 90% points. Its count includes its share of the bonds, so a formally empty shell has one too.", "Energies are from the Fermi level, and states are counted down to −12 eV, or −17 for Sb 5s and Sb 5p. A shell may have gaps between its marks, so its centre is a mean and needn't be a level. Weight in a distant band can pull a mark far out, and the centre too.", "Densities of states are of both spins, and are converged to about 5%, except beside narrow peaks and in dips. Those at the Fermi level are averaged over about 0.1 eV, so beside a steep edge they take in its tail.", "The rest of the states lies in shells that aren't named, such as most elements' outer s, or in no orbital, as between the atoms. Most metals' empty p shells aren't projected on, so their neighbours' counts and shares take in part of that weight.", "The empty d shell of Sr is projected on for the shares, and not for the counts.", "The d shell of Sr is wide enough to take in part of the neighbours' states, so its weight at the Fermi level can be too high.", "These states are calculated without spin–orbit coupling, which would split Au 5d, Pt 5d and Sb 5p."], "structure": {"cell": {"a": 4.811, "b": 4.723, "c": 10.755, "beta": 91.63}, "sites": [["Sr", "2e", 0.2335, 0.25, 0.249], ["Pt", "2e", 0.2551, 0.25, 0.6174], ["Au", "2e", 0.8027, 0.25, 0.0005], ["Sb", "2e", 0.2945, 0.25, 0.8618], ["Sb", "2e", 0.7487, 0.25, 0.5023]], "relaxed_in": "r²SCAN", "starting_structure": "a calculated one from the Open Quantum Materials Database"}, "values": {"filled_shells": {"Pt 5d": {"electrons_per_atom": 9.1, "centre_eV": -3.81, "lower_mark_eV": -5.5, "upper_mark_eV": -1.9}, "Au 5d": {"electrons_per_atom": 9.7, "centre_eV": -4.78, "lower_mark_eV": -5.9, "upper_mark_eV": -3.1}, "Sb 5s": {"electrons_per_atom": 1.8, "centre_eV": -9.73, "lower_mark_eV": -11.5, "upper_mark_eV": -2.9}, "Sb 5p": {"electrons_per_atom": 3.7, "centre_eV": -3.59, "lower_mark_eV": -6.3, "upper_mark_eV": -0.7}}, "states_at_the_fermi_level_per_eV_per_atom": 0.27, "mean_states_per_eV_per_atom_in_ranges_from_the_fermi_level": {"−1.5 to 0 eV": 0.45, "−0.3 to 0 eV": 0.33, "0 to 0.3 eV": 0.25, "0 to 1.5 eV": 0.27}, "shares_at_the_fermi_level_percent": {"Sb 5p": 49, "Pt 5d": 16, "Sr 4d": 12, "Au 5d": 6, "Sb 5s": 5, "the rest": 12}, "states_at_the_fermi_level_per_eV_per_atom_of_its_element": {"Sr 4d": 0.16, "Pt 5d": 0.21, "Au 5d": 0.08, "Sb 5s": 0.031, "Sb 5p": 0.33}}, "ground_state": {"method": "r²SCAN", "program": "our DFT code", "energy_above_hull_meV_per_atom": 45, "magnetic_order": "none"}, "notes_on_the_results": {"notes": ["Within 1.5 eV of the Fermi level the density of states, per eV and atom and averaged over about 0.1 eV, is highest (0.55) at −1.45 eV. Within 1.5 eV of the Fermi level it is lowest (0.21) at +1.25 eV."]}, "run_times": {"this_property": ["Our DFT code, r²SCAN single point with density of states, 2 runs (10 atoms, 256 k-points, 1,176-point k-mesh for the density of states): 46 to 54 s each on 16 vCPUs (AMD EPYC).", "Of these, the runs added for the analysis of the shells (methods run: r²SCAN) used 12 vCPU-minutes.", "Of these, the runs added for the analysis of the Fermi level (methods run: r²SCAN) used 14 vCPU-minutes.", "A calculation may also rest on runs that weren't added for it."]}}